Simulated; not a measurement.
{"formula": "LuFeO3", "space_group": "Pnma", "property": "phonon spectrum", "method": {"name": "harmonic phonons by finite displacements in r²SCAN+U", "program": "The DFT code for the forces and phonopy 4.13 for the interpolation, with our own scripts for the force constants and sums", "known_error": "In our tests of r²SCAN on magnetic insulators, mostly with a U, the highest optical frequency at Γ, without any longitudinal shift, was typically 1% from the measured one and at worst 35% (17 crystals), and the entropy, which lacks the spins' part, up to 22% too low (4)."}, "notes": ["The force constants are from frozen waves at 8 distinct wavevectors, on a superlattice that is at least 10 Å across.", "The LO–TO splitting is from Born charges and ε∞ found by perturbation theory with PBEsol+U, on the crystal as relaxed in PBEsol+U, with a U of 3.5 eV on Fe, so the longitudinal modes and the highest frequency are less sure than the rest.", "The sums over the modes are given whether or not the crystal survives to each temperature, and leave out anharmonicity, thermal expansion and the spins' part.", "An instability between the calculated wavevectors could be missed, as could a weak one to a uniform strain.", "The Debye temperature is that of a Debye spectrum with the same mean frequency, and can lie far from the usual one, which rests on the sound waves.", "The dispersion's lines are in the reciprocal axes of the conventional cell, and run from Γ up to the wave that doubles the primitive cell. A point with * is interpolated, which is least sure for the lowest branches, and can make a real mode imaginary. At ζ = 0 the longitudinal modes have their shift for that direction.", "Wavevectors q are in the reciprocal axes of the conventional cell.", "The remaining notes are on the crystal's structure and ground state.", "In our tests on oxides, the gap in r²SCAN with a U missed measured ones by 0.5 eV on average, and was about as often too wide as too narrow.", "r²SCAN+U can choose the wrong magnetic order, or give one to a crystal that really has none."], "structure": {"cell": {"a": 5.553, "b": 7.588, "c": 5.204}, "sites": [["Lu", "4c", 0.0717, 0.25, 0.478], ["Fe", "4a", 0, 0, 0], ["O", "4c", 0.4519, 0.25, 0.6244], ["O", "8d", 0.1933, 0.5633, 0.6896]], "relaxed_in": "r²SCAN+U (U = 2.5 eV on Fe)", "starting_structure": "a measured one from the Crystallography Open Database"}, "values": {"has_imaginary_modes": false, "highest_frequency_cm-1": 652, "optical_frequencies_at_gamma_cm-1": [69, 100, 107, 110, 110, 113, 122, 133, 141, 158, 160, 168, 175, 194, 202, 232, 238, 254, 257, 259, 276, 283, 300, 310, 314, 314, 323, 337, 338, 346, 349, 364, 364, 367, 368, 382, 424, 430, 431, 438, 450, 453, 474, 480, 501, 508, 516, 519, 537, 539, 539, 552, 561, 571, 597, 636, 650], "frequencies_at_zone_boundary_cm-1": {"q = (1/2, 0, 1/2)": [55, 55, 77, 77, 98, 98, 99, 99, 110, 110, 163, 163, 163, 163, 190, 190, 201, 201, 244, 244, 252, 252, 259, 259, 263, 263, 301, 301, 333, 333, 338, 338, 346, 346, 393, 393, 406, 406, 418, 418, 431, 431, 445, 445, 447, 447, 481, 481, 528, 528, 529, 529, 544, 544, 580, 580, 624, 624, 628, 628], "q = (0, 1/2, 0)": [63, 63, 74, 74, 86, 86, 105, 105, 124, 124, 134, 134, 164, 164, 183, 183, 210, 210, 234, 234, 251, 251, 262, 262, 301, 301, 313, 313, 319, 319, 337, 337, 337, 337, 357, 357, 406, 406, 412, 412, 435, 435, 451, 451, 468, 468, 495, 495, 530, 530, 532, 532, 544, 544, 558, 558, 612, 612, 648, 648], "q = (1/2, 1/2, 0)": [67, 67, 67, 67, 98, 98, 98, 98, 124, 124, 124, 124, 207, 207, 207, 207, 237, 237, 237, 237, 253, 253, 253, 253, 272, 272, 272, 272, 335, 335, 335, 335, 351, 351, 351, 351, 412, 412, 412, 412, 442, 442, 442, 442, 492, 492, 492, 492, 507, 507, 507, 507, 556, 556, 556, 556, 646, 646, 646, 646], "q = (0, 0, 1/2)": [72, 72, 79, 79, 89, 89, 90, 90, 112, 112, 141, 141, 163, 163, 210, 210, 224, 224, 235, 235, 239, 239, 258, 258, 283, 283, 304, 304, 311, 311, 325, 325, 366, 366, 380, 380, 384, 384, 418, 418, 431, 431, 449, 449, 459, 459, 465, 465, 504, 504, 520, 520, 554, 554, 583, 583, 646, 646, 646, 646], "q = (1/2, 0, 0)": [72, 72, 77, 77, 93, 93, 108, 108, 120, 120, 133, 133, 154, 154, 228, 228, 228, 228, 233, 233, 235, 235, 256, 256, 280, 280, 295, 295, 320, 320, 335, 335, 355, 355, 377, 377, 378, 378, 420, 420, 447, 447, 463, 463, 467, 467, 479, 479, 519, 519, 524, 524, 552, 552, 564, 564, 636, 636, 646, 646], "q = (1/2, 1/2, 1/2)": [80, 80, 80, 80, 91, 91, 91, 91, 126, 126, 126, 126, 190, 190, 190, 190, 231, 231, 231, 231, 247, 247, 247, 247, 287, 287, 287, 287, 338, 338, 338, 338, 364, 364, 364, 364, 415, 415, 415, 415, 429, 429, 429, 429, 474, 474, 474, 474, 520, 520, 520, 520, 560, 560, 560, 560, 634, 634, 634, 634], "q = (0, 1/2, 1/2)": [81, 81, 82, 82, 92, 92, 94, 94, 106, 106, 117, 117, 200, 200, 212, 212, 227, 227, 236, 236, 242, 242, 242, 242, 280, 280, 305, 305, 310, 310, 316, 316, 363, 363, 377, 377, 404, 404, 421, 421, 425, 425, 440, 440, 453, 453, 488, 488, 504, 504, 504, 504, 548, 548, 588, 588, 646, 646, 651, 651]}, "dispersion_cm-1": {"(ζ, 0, 0)": {"ζ = 0": [0, 0, 0, 69, 100, 107, 110, 110, 113, 122, 133, 141, 158, 160, 168, 175, 195, 202, 232, 254, 257, 259, 259, 276, 283, 300, 310, 314, 314, 337, 338, 346, 349, 363, 364, 367, 368, 382, 409, 424, 430, 431, 438, 453, 474, 480, 501, 508, 516, 519, 519, 537, 539, 551, 561, 571, 597, 635, 636, 650], "ζ = 1/4*": [45, 53, 73, 87, 95, 99, 103, 108, 110, 119, 130, 145, 149, 159, 191, 194, 196, 211, 237, 242, 257, 259, 271, 276, 277, 283, 293, 311, 313, 327, 339, 345, 354, 354, 367, 372, 380, 385, 398, 429, 437, 441, 451, 456, 462, 487, 489, 490, 510, 519, 530, 534, 545, 555, 557, 567, 611, 640, 642, 649], "ζ = 1/2": [72, 72, 77, 77, 93, 93, 108, 108, 120, 120, 133, 133, 154, 154, 228, 228, 228, 228, 233, 233, 235, 235, 256, 256, 280, 280, 295, 295, 320, 320, 335, 335, 355, 355, 377, 377, 378, 378, 420, 420, 447, 447, 463, 463, 467, 467, 479, 479, 519, 519, 524, 524, 552, 552, 564, 564, 636, 636, 646, 646]}, "(0, ζ, 0)": {"ζ = 0": [0, 0, 0, 69, 100, 107, 110, 110, 113, 122, 133, 158, 160, 167, 175, 175, 194, 202, 232, 238, 254, 259, 276, 283, 295, 300, 310, 314, 318, 323, 337, 338, 346, 349, 363, 364, 368, 382, 424, 430, 431, 438, 450, 453, 474, 477, 480, 504, 508, 516, 537, 539, 539, 551, 561, 571, 597, 602, 636, 650], "ζ = 1/4*": [34, 40, 57, 75, 92, 101, 102, 108, 121, 124, 127, 149, 162, 171, 173, 186, 192, 213, 231, 236, 251, 256, 271, 271, 297, 301, 308, 319, 319, 320, 334, 339, 342, 342, 360, 361, 382, 393, 425, 426, 434, 436, 440, 456, 468, 479, 485, 504, 513, 521, 537, 540, 540, 545, 559, 566, 605, 607, 641, 650], "ζ = 1/2": [63, 63, 74, 74, 86, 86, 105, 105, 124, 124, 134, 134, 164, 164, 183, 183, 210, 210, 234, 234, 251, 251, 262, 262, 301, 301, 313, 313, 319, 319, 337, 337, 337, 337, 357, 357, 406, 406, 412, 412, 435, 435, 451, 451, 468, 468, 495, 495, 530, 530, 532, 532, 544, 544, 558, 558, 612, 612, 648, 648]}, "(0, 0, ζ)": {"ζ = 0": [0, 0, 0, 69, 100, 107, 110, 110, 113, 122, 133, 141, 158, 160, 168, 190, 194, 202, 232, 238, 254, 257, 271, 276, 300, 310, 314, 314, 323, 329, 337, 340, 346, 349, 363, 367, 368, 382, 391, 424, 430, 438, 450, 453, 474, 480, 501, 508, 516, 519, 525, 539, 539, 545, 551, 561, 597, 635, 636, 650], "ζ = 1/4*": [45, 47, 79, 90, 91, 99, 99, 103, 107, 110, 122, 147, 154, 173, 182, 194, 207, 209, 227, 243, 251, 256, 272, 272, 286, 293, 302, 314, 318, 320, 330, 331, 348, 370, 372, 372, 374, 387, 397, 427, 433, 438, 442, 446, 462, 470, 484, 492, 497, 520, 521, 532, 542, 552, 563, 580, 622, 641, 641, 652], "ζ = 1/2": [72, 72, 79, 79, 89, 89, 90, 90, 112, 112, 141, 141, 163, 163, 210, 210, 224, 224, 235, 235, 239, 239, 258, 258, 283, 283, 304, 304, 311, 311, 325, 325, 366, 366, 380, 380, 384, 384, 418, 418, 431, 431, 449, 449, 459, 459, 465, 465, 504, 504, 520, 520, 554, 554, 583, 583, 646, 646, 646, 646]}}, "density_of_states": {"bin_width_cm-1": 40, "percent_of_modes": [0, 5, 11, 5, 5, 7, 9, 6, 9, 6, 7, 7, 7, 6, 3, 4, 3]}, "mean_frequency_cm-1": 332, "mean_frequency_by_element_cm-1": {"Lu": 126, "Fe": 261, "O": 424}, "debye_temperature_of_the_mean_frequency_K": 637, "widest_gap_cm-1": 9, "branch_groups": [{"branches": 56, "range_cm-1": [0, 588], "kinetic_energy_percent": {"O": 58, "Lu": 21, "Fe": 21}}, {"branches": 4, "range_cm-1": [597, 652], "kinetic_energy_percent": {"O": 95}}], "zero_point_energy_meV_per_atom": 61.7, "vibrational_free_energy_meV_per_atom": {"50 K": 62, "100 K": 60, "200 K": 50, "298 K": 33, "600 K": -57, "1000 K": -233}, "vibrational_entropy_J_per_K_mol_atoms": {"50 K": 1.5, "100 K": 5.2, "200 K": 13.4, "298 K": 20.5, "600 K": 35.8, "1000 K": 48.0}, "isochoric_heat_capacity_J_per_K_mol_atoms": {"50 K": 3.2, "100 K": 8.0, "200 K": 15.8, "298 K": 19.7, "600 K": 23.4, "1000 K": 24.4}, "isochoric_specific_heat_at_298_K_J_per_g_K": 0.353, "mean_on_site_force_constant_N_per_m": {"Lu": 226, "Fe": 257, "O": 187}, "rms_displacement_along_one_axis_at_298_K_Å": {"Lu": 0.068, "Fe": 0.063, "O": 0.076}, "rms_displacement_along_one_axis_at_0_K_Å": {"Lu": 0.031, "Fe": 0.037, "O": 0.054}, "rms_displacement_by_axis_at_298_K_Å": {"Lu": {"a": 0.06, "b": 0.076, "c": 0.068}, "Fe": {"a": 0.063, "b": 0.063, "c": 0.063}, "O": {"a": 0.072, "b": 0.08, "c": 0.075}}}, "measured": ["Measured: highest zone-centre phonon 654 cm⁻¹ (Raman scattering)."], "ground_state": {"method": "r²SCAN+U", "program": "dft", "energy_above_hull_meV_per_atom": 0, "magnetic_order": "antiferromagnetic"}, "notes_on_the_results": {"notes": ["The optical frequencies at Γ are without the shift of the longitudinal modes, which takes none above the highest.", "The zone's boundary is listed only where a wave doubles the cell. The softest mode there has 78% of its kinetic energy on Lu and 12% on O, and moves the atoms mostly along b. Lu moves furthest.", "The forces are those of its calculated antiferromagnetic order at 0 K."]}, "run_times": {"this_property": ["r²SCAN+U single point, 81 runs (spin-polarised): from 20 s (20 atoms, 96 k-points) to 78 s (40 atoms, 48 k-points) on 16 vCPUs, summing to 72 min.", "PBEsol+U single point (20 atoms, 54 k-points, spin-polarised): 17 s on 4 vCPUs (AMD EPYC).", "PBEsol+U single point (20 atoms, 200 k-points, spin-polarised): 15 s on 16 vCPUs (AMD EPYC).", "PBEsol+U relaxation (20 atoms, 54 k-points, spin-polarised, 5 steps): 15 s on 16 vCPUs (AMD EPYC).", "PBEsol+U single point with band energies, 2 runs (20 atoms, 200 k-points, spin-polarised): 25 s (bands at 35 k-points) and 33 s (bands at 101 k-points) on 16 vCPUs (AMD EPYC).", "PBEsol+U DFPT permittivity and Born charges with their ground state (20 atoms, 72 k-points, further k-points of its own for the field's response, spin-polarised): 78 s on 16 vCPUs (AMD EPYC).", "phonopy, phonon spectrum and thermal properties from given force constants (20 atoms): 4 s on 4 vCPUs (AMD EPYC).", "phonopy, phonon density of states from given force constants (20 atoms): 2 s on 4 vCPUs (AMD EPYC).", "phonopy, phonon dispersion from given force constants (20 atoms): 1 s on 4 vCPUs (AMD EPYC).", "Together these used 20 vCPU-hours."]}}